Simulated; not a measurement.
{"formula": "CdGeP2", "space_group": "I-42d", "property": "an insulator's quasiparticle gap, as photoemission measures it", "method": {"name": "a repeat of G₀W₀, starting from the crystal as relaxed in r²SCAN", "program": "VASP 6.6.1", "settings": {"start": "r²SCAN"}, "as_run": ["G₀W₀ was repeated only on a coarser k-mesh and with the smaller bases, with no estimate of the repeat's own error. The corrections for finer meshes and for the largest basis are our DFT code's in both results, and are unchecked."], "by_quantity": ["band gap, least direct gap: G₀W₀ from r²SCAN"], "the_first_calculation_in_general": "One step of many-body perturbation theory corrects a starting functional's band edges for screened exchange and correlation. Excitons, phonons and spin–orbit coupling, which usually lower absorption edges, are left out. Started from r²SCAN it averaged 0.1 eV above 24 simple solids' measured gaps, and started from HSE06 0.3, scattering by 0.2. From r²SCAN, shallow filled d levels left gaps too narrow, by 1.4 eV in CuCl and 0.5 in ZnO, probably partly because our basis is incomplete. Our DFT code calculates the quasiparticle levels. Our own scripts extrapolate them in plane waves and k-points, interpolate the corrections onto the crystal's denser bands, and for heavy atoms may estimate spin–orbit coupling from its effect in r²SCAN."}, "notes": ["VASP repeated G₀W₀ from r²SCAN on the ground state's structure, with its own PAW files, on 4 k-points. VASP also repeated the runs that extrapolate the basis, up to a cutoff of 165 eV in the screening, on a coarse mesh. The corrections for finer meshes and higher cutoffs are our DFT code's."], "caution": "Some of these results are doubtful; see the notes after them.", "values": {"band_gap_by_G₀W₀_from_r²SCAN_in_eV": 1.7, "least_direct_gap_by_G₀W₀_from_r²SCAN_in_eV": 1.7, "excess_of_the_least_direct_gap_over_the_band_gap_by_G₀W₀_from_r²SCAN_in_eV": 0}, "structure": {"cell": {"a": 5.76, "c": 10.828}, "sites": [["Cd", "4a", 0, 0, 0], ["Ge", "4b", 0, 0, 0.5], ["P", "8d", 0.2834, 0.25, 0.125]], "relaxed_in": "r²SCAN", "starting_structure": "a measured one from the Crystallography Open Database"}, "notes_on_the_results": {"notes": ["Band gap by G₀W₀: 1.70 eV with VASP's runs in place of those of our DFT code, against 1.65 from our DFT code alone.", "G₀W₀ was repeated only on a coarser k-mesh and with the smaller bases, with no estimate of the repeat's own error. The corrections for finer meshes and for the largest basis are our DFT code's in both results, and are unchecked."]}, "run_times": {"this_calculation": ["VASP, G₀W₀@r²SCAN quasiparticle energies with their ground state, 3 runs (8 atoms, 4 k-points): from 2.7 min (496 bands, 105 eV screening cutoff) to 6.9 min (912 bands, 165 eV screening cutoff) on 16 vCPUs, summing to 12 min."]}}